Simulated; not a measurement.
{"formula": "Ca3Y", "space_group": "P-6m2", "property": "Bader charges", "method": {"name": "r²SCAN, with Bader's analysis of the density", "program": "our DFT code", "known_error": "In our tests on over 100 crystals, our DFT code's and VASP's mean charges of an element differed by 0.01 e in the median, and by about 0.3 e at most, in perchlorates, where our DFT code's match a calculation with all the electrons."}, "notes": ["A Bader charge is not an oxidation state: in a salt it's usually smaller, and in an alloy it also counts how the atoms share the space.", "Our own script averages the atoms' charges, and gives any maximum of the density on a bond between two like atoms of a non-metal or metalloid to those atoms.", "Electrons between the atoms, as in an electride, count as an atom's unless the density has a maximum there.", "The remaining notes are on the crystal's structure and ground state.", "r²SCAN can give a metal moments that are too large, or that the real one lacks, and can choose the wrong order."], "caution": "Some of these results are doubtful; see the notes after them.", "structure": {"cell": {"a": 3.803, "c": 12.733}, "sites": [["Ca", "1a", 0, 0, 0], ["Ca", "2h", "1/3", "2/3", 0.2587], ["Y", "1b", 0, 0, 0.5]], "relaxed_in": "r²SCAN", "starting_structure": "a calculated one from the Alexandria database"}, "values": {"mean_charges_e": {"Ca": null, "Y": -1.39}, "mean_basin_volumes_Å3": {"Ca": 30.4, "Y": 62.1}, "electrons_outside_the_atoms_per_formula_unit": null}, "ground_state": {"method": "r²SCAN", "program": "our DFT code", "energy_above_hull_meV_per_atom": 53, "magnetic_order": "antiferromagnetic"}, "notes_on_the_results": {"notes": ["The density has maxima away from the nuclei, whose 0.36 electrons per formula unit belong to no atom.", "Some are so faint that a small change of the density could remove them. Ca has +0.58 e with them and about +0.47 without, so its charge is not settled.", "The basins leave out 4% of the cell, where the density is under 0.001 electrons per bohr³ or belongs to no atom.", "The remaining notes are on the crystal's structure and ground state.", "Another structure of this formula, one from Alexandria in space group P4/nmm, lies 16 meV per atom below the crystal."]}, "run_times": {"this_property": ["Our DFT code, r²SCAN single point with Bader charges (8 atoms, 900 k-points, spin-polarised): 3.6 min on 16 vCPUs (Intel Xeon)."]}}